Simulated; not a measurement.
{"formula": "BaPtGe2", "space_group": "Cmcm", "property": "plasma frequency and Fermi velocity", "method": {"name": "r²SCAN", "program": "The DFT code and BoltzTraP2 26.3.1", "known_error": "In our tests on 28 metals, its plasma frequencies missed the measured ones by 13% in the median and were mostly too high, most of all in the magnets Fe and FeSn, at 1.7 and 2.6 times the measured."}, "notes": ["BoltzTraP2 interpolated the bands from 489 irreducible k-points. The sums over the Fermi surface are at 300 K, without spin–orbit coupling. The plasma frequency is Drude's, unscreened. All electrons are taken to have one mean free path λ, which isn't calculated. Correlations that make electrons heavier are left out."], "values": {"plasma_frequency_eV": 4.11, "rms_fermi_velocity_1e5_m_per_s": 5.39, "resistivity_times_mean_free_path_1e-16_ohm_m2": 16.7, "lowest_plasma_frequency_eV": 2.21, "highest_plasma_frequency_eV": 5.23, "resistivity_times_mean_free_path_along_best_axis_1e-16_ohm_m2": 10.4, "resistivity_times_mean_free_path_along_worst_axis_1e-16_ohm_m2": 47.7}, "structure": {"cell": {"a": 4.724, "b": 17.893, "c": 4.426}, "sites": [["Ba", "4c", 0, 0.1073, 0.25], ["Pt", "4c", 0, 0.3171, 0.25], ["Ge", "4c", 0, 0.4594, 0.25], ["Ge", "4c", 0, 0.7505, 0.25]], "relaxed_in": "r²SCAN", "starting_structure": "a calculated one from the Alexandria database"}, "ground_state": {"method": "r²SCAN", "program": "dft", "energy_above_hull_meV_per_atom": 39, "magnetic_order": "none"}, "notes_on_the_results": {"notes": ["The plasma frequency is 5.23 eV along c, 4.29 along a and 2.21 along b, with a root mean square of 4.11. On their own k-mesh, these sums have 0.52 states per eV and atom at the Fermi level.", "The resistivity times λ is 10.4 × 10⁻¹⁶ Ω m² along c, 16.1 along a and 47.7 along b, with a harmonic mean of 16.7."]}, "run_times": {"this_property": ["r²SCAN single point with band energies (8 atoms, 280 k-points, bands at 79 k-points): 27 s on 4 vCPUs (AMD EPYC).", "r²SCAN single point with band energies, 4 runs (8 atoms, 280 k-points): from 10 s (bands at 204 k-points) to 15 s (bands at 489 k-points) on 16 vCPUs (AMD EPYC), summing to 54 s.", "BoltzTraP2, band interpolation and Boltzmann transport, 3 runs (8 atoms, 5 bands): from 4 s (79 irreducible k-points) to 5 s (489 irreducible k-points) on 4 vCPUs (AMD EPYC), summing to 13 s.", "Together these used 17 vCPU-minutes."]}}